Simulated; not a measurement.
{"property": "migration barrier of a dopant or an impurity", "host": "TiO2", "host_structure": "anatase", "guest": "Ar", "defect": "interstitial Ar", "charge": 0, "unpaired_electrons": 0, "choice_of_charge": "Only this charge was tried. It needn't be the stable one at a given Fermi level.", "definition": "The highest point of the lowest path that was found on which the guest can travel without end in at least one direction, counted from the defect's lowest form (a form is a relaxed local minimum), at a fixed charge and spin. As for diffusion in equilibrium, the path needn't pass through that form, though a guest that starts there has to get out of it first. The guest may take a host atom's site while that atom stays beside it (within 3.3 Å for the lowest form, unless the path has a lower one, and about 4.7 Å on the way, or 0.3 Å more in the larger cell). It leaves out the energy to form the defect, and any trapping at others.", "method": "Plane-wave PAW DFT in our DFT code, on the host's r²SCAN lattice, with the supercell fixed and all atoms free. Forms were relaxed from many starts and joined by climbing-image elastic bands, in r²SCAN at 420 eV, in 96 sites with one mean-value k-point. The search then went on from its low forms and hops in 216 sites with one mean-value k-point. In all it took 86 relaxations and 76 bands in r²SCAN. r²SCAN's barrier is from single points on the deciding structures, at 520 eV with 2×2×2 k-points. HSE06's adds to each of those the change from r²SCAN to HSE06 in the 96-site cell, where both relaxed the forms and the bands. HSE06 had no search of its own. The barrier has no spin polarisation. Single points at 420 eV, with the searches' k-points, then tested the lowest form and the highest saddle against r²SCAN's triplet and, if that lay under 2.5 eV above, against a start with opposite spins. Warnings about magnetism can come from those. There is no zero-point, thermal, spin–orbit or added dispersion term.", "known_errors": "Against measured barriers of interstitials, r²SCAN missed 13 in covalent semiconductors, mostly silicon, by 0.11 eV on average (at worst 0.75 too low); 5 of H, Li and He in TiO₂, SnO₂ and In₂O₃ by 0.42 eV on average (at worst 1.15 too low); and 10 loosely measured ones, most in nitrides, by 0.43 eV on average (at worst 1.15 too low). HSE06 did about as well. None was of a halogen or in HfO₂, ZrO₂ or Al₂O₃, and a measured barrier can include trapping or be along a harder direction. The search can miss a lower form or path. A second one, with other random starts and twice the effort, moved 3 of 97 barriers by over 0.1 eV. VASP, on the same structures, came within 0.02 eV of 18 r²SCAN barriers of closed-shell defects in hosts with a gap, on average, and 0.11 at worst.", "migration_barrier_eV": {"r2SCAN": 0.58, "HSE06": 0.51}, "r2SCAN_barrier_is_for_travel": "in all three dimensions", "directions": {"about": "These are r²SCAN's as relaxed, and those by extent count from form A. Directions and planes are in the conventional cell, and stand for their equivalents, which together may span more dimensions than one path does. All but the lowest had a lighter search, and so are upper bounds.", "r2SCAN_barriers_by_extent_of_travel_eV": {"in all three dimensions": 0.58}}, "path": {"about": "Structures and energies here are r²SCAN's as relaxed, before the final single points, and energies count from form A. A letter stands for all of a form's copies by symmetry, and a hop may be taken either way. Up to five of the lowest forms are listed, with those on the path. Other atoms than those named may lie well off their sites.", "forms": {"A": {"r2SCAN_energy_eV": 0.0, "is": "Ar between the sites. Nearest to the guest are 4 O at 2.40 to 2.51 Å, 2 Ti at 2.59 to 2.60 Å and 4 O at 2.74 to 2.97 Å."}, "B": {"r2SCAN_energy_eV": 0.09, "is": "Ar between the sites. Nearest to the guest are 5 O at 2.36 to 2.47 Å, 2 Ti at 2.65 Å, 4 O at 2.86 Å and 4 Ti at 2.86 to 2.87 Å."}, "C": {"r2SCAN_energy_eV": 0.47, "is": "Ar 1.0 Å from a site of O, with a displaced O atom 2.8 Å from it. Nearest to the guest are 2 O at 2.47 to 2.52 Å, 2 Ti at 2.47 to 2.50 Å, 8 O at 2.74 to 3.01 Å and 1 Ti at 2.76 Å."}, "D": {"r2SCAN_energy_eV": 0.84, "is": "Ar between the sites, with a displaced Ti atom 3.2 Å from it. Nearest to the guest are 2 O at 2.47 to 2.48 Å, 6 O at 2.69 to 3.02 Å and 3 Ti at 2.84 to 2.96 Å."}}, "hops": [{"hop": 1, "between": ["A", "A"], "largest_moves": "Ar by 3.3 Å", "r2SCAN_energies_along_it_eV": [0.0, 0.01, 0.05, 0.32, 0.58, 0.49, 0.29, 0.1, 0.09, 0.05, 0.0], "is_the_highest": true}], "a_sequence_of_hops_that_repeats": [1], "at_the_highest_saddle": "Nearest to the guest are 6 O at 2.39 to 2.60 Å, 2 Ti at 2.45 to 2.46 Å, 2 O at 2.90 to 2.97 Å and at least 2 Ti at 2.90 to 2.93 Å."}, "r2SCAN_as_relaxed_by_sites_in_the_supercell_eV": {"96": 0.58, "216": 0.58, "96, for the larger cell's form and saddle": 0.62}, "structures": {"about": "The cells are the host's r²SCAN ones. The atoms are those within 4.5 Å of the guest, in Å from it, as r²SCAN relaxed them. The saddle needn't lie beside the lowest form.", "space_group": "I4_1/amd (141)", "conventional_cell_ang": [[3.778, 0.0, 0.0], [0.0, 3.778, 0.0], [0.0, 0.0, 9.583]], "supercell_ang": [[0.0, 11.334, -9.583], [-11.334, 0.0, -9.583], [-11.334, 0.0, 9.583]], "lowest_form": ["Ar 0.00 0.00 0.00", "O 0.02 2.29 -0.71", "O -2.37 -0.44 0.37", "O 2.37 -0.44 0.36", "O 0.01 -2.45 -0.55", "Ti -1.95 1.71 -0.13", "Ti 1.94 1.71 -0.13", "O 0.01 -0.35 2.71", "O 0.01 -0.33 -2.91", "O -1.78 1.54 1.80", "O 1.80 1.55 1.80", "Ti 0.01 1.68 -2.50", "Ti -1.98 -2.26 -0.11", "Ti 1.99 -2.26 -0.11", "Ti -1.96 -0.38 2.26", "Ti 1.98 -0.38 2.26", "O -1.88 1.43 -2.08", "O 1.89 1.42 -2.09", "Ti 0.01 -2.25 -2.47", "O -1.79 -2.26 1.89", "O 1.81 -2.26 1.89", "O -1.90 -2.16 -2.08", "O 1.92 -2.16 -2.08", "O -2.06 3.49 0.32", "O 2.08 3.49 0.32", "O -3.78 1.66 -0.54", "O 3.79 1.66 -0.55", "O 0.01 3.45 2.69"], "highest_saddle": ["Ar 0.00 0.00 0.00", "O -1.34 -0.56 1.89", "Ti -0.46 2.25 0.86", "Ti -0.54 -2.12 1.13", "O -0.43 2.17 -1.19", "O 1.56 -0.06 -1.97", "O -0.43 -2.19 -1.19", "O 1.38 -2.13 0.55", "O 1.45 2.10 0.48", "O -2.21 -0.06 -1.88", "Ti 1.50 1.94 -1.56", "Ti 1.43 -2.06 -1.53", "O -2.28 1.85 0.47", "O -2.35 -2.19 0.40", "O -0.39 1.83 2.71", "Ti -2.30 1.85 -1.53", "Ti -2.27 -2.00 -1.51", "Ti -0.56 -0.04 3.38", "O 3.16 -0.05 1.33", "O -0.11 -2.10 3.05", "Ti 3.22 -1.95 0.95", "Ti 3.30 1.85 0.94", "O 3.34 1.82 -1.06", "O 3.29 -1.95 -1.02", "O 1.40 0.02 3.75", "Ti 1.47 -0.07 -3.84", "O -0.56 3.92 1.34", "O -0.60 -3.92 1.44", "O 1.45 1.88 -3.49", "O 1.44 -1.99 -3.48", "O -0.43 -0.05 -4.27", "O -4.18 -0.06 1.33"]}, "warnings_in_any_run_including_those_set_aside": {"cutoff_below_recommended": "The cutoff of 420 eV is below the recommended 510 eV.", "changed_orbitals": "An atom's p, d or f electrons moved to other orbitals or atoms between two SCF runs.", "neb_end_point": "The last end point is at least 0.466 eV higher than another geometry on the same side of the energy maximum, so the barrier from this end point is underestimated.", "barrier_in_doubt": "The path is highest at an end point, so it has no barrier, to the accuracy of force_tolerance.", "lost_moment": "An atom or the cell lost its initial magnetic moment."}, "run_times": ["a first look at one charge, with several r²SCAN relaxations side by side, in our DFT code (97 atoms): 290 s on 16 vCPUs (AMD EPYC).", "a stretch of the search, which is many r²SCAN relaxations and elastic bands, in our DFT code, 3 runs (97 to 217 atoms): 2,697 to 6,541 s each on 16 vCPUs (AMD EPYC).", "r²SCAN single point, in our DFT code, 2 runs (97 atoms): 24 to 41 s each on 16 vCPUs (AMD EPYC).", "r²SCAN single point, at the higher cutoff and on the finer mesh, in our DFT code, 4 runs (217 atoms): 171 to 238 s each on 16 vCPUs (AMD EPYC).", "relaxations in r²SCAN and then in HSE06, in our DFT code, 2 runs (97 atoms): 132 to 146 s each on 16 vCPUs (AMD EPYC).", "elastic bands in r²SCAN and then in HSE06, with their ends' relaxations, in our DFT code, 2 runs (97 atoms): 602 to 896 s each on 16 vCPUs (AMD EPYC).", "HSE06 single point, in our DFT code (97 atoms): 112 s on 16 vCPUs (AMD EPYC).", "r²SCAN single points that test a closed shell against spin-polarised states, in our DFT code, 3 runs (97 to 217 atoms): 57 to 287 s each on 16 vCPUs (AMD EPYC)."]}